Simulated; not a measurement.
{"formula": "La3Ru", "space_group": "Pnma", "property": "electron–phonon coupling and superconductivity", "method": {"name": "Harmonic phonons and their coupling to the electrons by linear response in r²SCAN, without spin–orbit coupling, and then the isotropic Eliashberg equations, with an assumed μ* of 0.13, the conventional value (arXiv:cond-mat/9604124), which we take at the phonons' root mean square energy", "program": "dft", "known_error": "In our tests on 39 superconductors it gave 0.3 to 5.5 times the measured transition temperature, and typically 1.3 times, on 20 its λ was typically 1.5 times the value inferred from experiment, and a few metals that hardly superconduct, or don't, got transitions of up to 12 K."}, "notes": ["The mesh of phonons stands for a supercell 12 Å wide. The electrons' smearing of 0.4 eV, with which the phonons were calculated, can hide a weak charge-density wave. For the sums over the Fermi surface, the phonons and their coupling were interpolated onto a much denser mesh.", "Our own script gets the gap at 0 K, which is Δ and not 2Δ, from the isotropic transition by Mitrović's fit, the coherence length from that gap, and the penetration depth from λ and the plasma energy, as means over directions for a crystal without defects."], "structure": {"cell": {"a": 7.256, "b": 10.032, "c": 6.846}, "sites": [["La", "4c", 0.0735, 0.25, 0.1301], ["La", "8d", 0.1567, 0.0652, 0.672], ["Ru", "4c", 0.3733, 0.25, 0.9517]], "relaxed_in": "r²SCAN", "starting_structure": "a calculated one from the Materials Project"}, "values": {"electron_phonon_coupling_lambda": 1.17, "lambda_by_the_element_that_moves": {"La": 0.84, "Ru": 0.33}, "three_lowest_branches_share_of_lambda_percent": 16, "most_strongly_coupled_share_of_the_zone_that_gives_half_of_lambda_percent": 38, "superconducting_temperature_K": 5.9, "superconducting_temperature_at_other_mu_star_K": {"0.10": 6.8, "0.16": 4.9}, "superconducting_temperature_anisotropic_K": 6.1, "superconducting_temperature_by_mcmillans_formula_K": 5.8, "superconducting_temperature_by_allen_and_dynes_formula_K": 6.2, "superconducting_gap_meV": 1.0, "gap_spread_percent": 34, "london_penetration_depth_nm": 160, "coherence_length_nm": 18, "sommerfeld_coefficient_with_phonon_enhancement_mJ_per_K2_per_mol_of_formula_units": 21, "states_of_both_spins_at_fermi_level_per_eV_per_atom": 1.04, "plasma_energy_eV": 1.8, "root_mean_square_fermi_speed_1e6_m_per_s": 0.19, "coupling_weighted_logarithmic_mean_phonon_energy_meV": 6.5, "coupling_weighted_root_mean_square_phonon_energy_meV": 7.9, "lambda_times_mean_square_phonon_energy_meV2": 72, "phonon_energy_below_which_half_of_lambda_lies_meV": 6.5, "highest_phonon_energy_meV": 18}, "ground_state": {"method": "r²SCAN", "program": "dft", "energy_above_hull_meV_per_atom": 25, "magnetic_order": "none", "kind_of_order_is_decided_in_this_method": false}, "notes_on_the_results": {"notes": ["The anisotropic transition temperature is from equations that let the gap vary over the Fermi surface, and follow the density of states away from the Fermi level. At a quarter of that temperature, the middle 90% of the states at the Fermi level have gaps of 0.87 to 1.22 meV, a spread of 34% of their mean.", "With an eighth of the points on the mesh for the Fermi surface, λ comes out within 1%, and the transition within 0.1 K. The full mesh's density of states is within 3% of the converged one. The phonons' own mesh wasn't refined. At q = (0, 0.5, 0), q = (0, 0.5, 0.5), q = (0.5, 0, 0), q = (0.5, 0, 0.5), q = (0.5, 0.5, 0) and q = (0.5, 0.5, 0.5) in the reciprocal axes of the cell that is given, where a distortion would double the primitive cell, the phonons are merely interpolated, so an instability there could be missed."]}, "run_times": {"this_property": ["r²SCAN single point, 2 runs (16 atoms): 19 s (24 k-points) and 42 s (200 k-points) on 4 vCPUs.", "r²SCAN relaxation (16 atoms, 90 k-points, 2 steps): 55 s on 4 vCPUs (Intel Xeon Platinum 8488C).", "r²SCAN DFPT electron–phonon coupling with its ground state, Boltzmann resistivity and Eliashberg equations (16 atoms, 108 k-points, 4-point q-mesh, 2,048-point fine k- and q-mesh): 4.0 h on 60 vCPUs (Intel Xeon).", "Together these used 238 vCPU-hours."]}}